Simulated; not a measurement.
{"formula": "Ca2RhNbO6", "space_group": "P2_1/c", "property": "surface energy and band edges", "of": {"face": "(0 1 0)", "termination": "2 O, with Ca at 0.84 Å beneath it as cut"}, "method": {"name": "r²SCAN on a slab, with HSE06 for the band edges that are marked so", "program": "dft", "known_error": "In our tests on ten faces, ionisation energies were on average 0.4 eV off in HSE06 and 0.8 in r²SCAN, and up to 1.1 and 1.7 too low (MgO), and seven faces' affinities 0.3 and 0.4 eV off on average, and up to 0.9 and 1.2; the surface energy is untested."}, "notes": ["The band edges are the crystal's own, and leave out the face's states in the gap.", "The cut breaks 14.3 Ca–O (2.41 to 2.60 Å), 4.8 Nb–O (1.98 Å) and 4.8 Rh–O (2.04 Å) bonds per nm², for the two new faces together.", "The slab is bare and stoichiometric. A learned potential (PET-OMat) chose its cut and starting positions, from which r²SCAN relaxed it, with its middle held. A reconstruction may have been missed.", "The remaining notes are on the crystal's structure and ground state.", "In our tests on compounds of Rh, Ir, Pd, Pt or Au with oxygen or a halogen, the gap in r²SCAN was typically 30 to 50% narrower than HSE06's, which may itself be too wide."], "values": {"surface_energy_J_per_m2": 1.6, "ionisation_energy_eV": 5.37, "electron_affinity_eV": 4.01, "ionisation_energy_hse06_eV": 6.26, "electron_affinity_hse06_eV": 3.58, "gap_at_face_eV": 0.79, "filled_surface_states_above_valence_top_eV": 0.41, "empty_surface_states_below_conduction_bottom_eV": 0.17, "tensile_surface_stress_averaged_over_directions_N_per_m": 0.3, "outer_atoms_move_out_from_slab_middle_A": {"O": -0.19}}, "structure": {"cell": {"a": 5.419, "b": 5.578, "c": 9.404, "beta": 124.6}, "sites": [["Ca", "4e", 0.2341, 0.0534, 0.7476], ["Rh", "2a", 0, 0, 0], ["Nb", "2d", 0.5, 0, 0.5], ["O", "4e", 0.1598, 0.2, 0.455], ["O", "4e", 0.2523, 0.7093, 0.4504], ["O", "4e", 0.3456, 0.0276, 0.253]], "relaxed_in": "r²SCAN", "starting_structure": "a calculated one from the Alexandria database", "slab": {"atoms": 60, "thickness_A": 16.7, "surface_cell": {"a": 5.42, "b": 7.74, "gamma": 90.6}}}, "ground_state": {"method": "r²SCAN", "program": "dft", "energy_above_hull_meV_per_atom": 0, "magnetic_order": "none"}, "notes_on_the_results": {"notes": ["Another cut of this face gives 1.8 J/m²."]}, "run_times": {"this_property": ["The learned potential PET-OMat, first guess at the structure, which DFT may not use (20 atoms): 10 s on 4 vCPUs (AMD EPYC).", "The learned potential PET-OMat, screening and relaxations of candidate slabs, 4 runs (at most 128 atoms): from 73 s (1 face) to 13 min (14 faces) on 16 vCPUs, summing to 18 min.", "r²SCAN single point, 13 runs: from 9 s (20 atoms, 180 k-points) to 68 s (60 atoms, 24 k-points, cell with vacuum) on 16 vCPUs (AMD EPYC), summing to 6.9 min.", "r²SCAN single point, 4 runs: from 16 s (20 atoms, 4×4×4 k-mesh) to 41 s (40 atoms, 9 k-points, cell with vacuum) on 4 vCPUs (AMD EPYC), summing to 2.2 min.", "r²SCAN relaxation in a fixed cell, 8 runs (cell with vacuum): from 25 s (40 atoms, 9 k-points, 6 steps) to 61 s (60 atoms, 20 k-points, 6 steps) on 16 vCPUs, summing to 5.5 min.", "r²SCAN single point with band energies, 4 runs (60 atoms, cell with vacuum): from 82 s (24 k-points, bands at 22 k-points) to 2.0 min (36 k-points, bands at 38 k-points) on 16 vCPUs (AMD EPYC), summing to 6.3 min.", "r²SCAN single point with band energies, 2 runs (20 atoms, bands at 1 k-point): 10 s (36 k-points) and 15 s (64 k-points) on 4 vCPUs (AMD EPYC).", "HSE06 single point with band energies (20 atoms, 64 k-points, bands at 6 k-points): 39 s on 16 vCPUs (AMD EPYC).", "HSE06 single point, 4 runs (40 atoms, 9 k-points, cell with vacuum): 45 to 86 s each on 16 vCPUs (AMD EPYC), summing to 4.6 min.", "Together these used 11 vCPU-hours.", "These runs were for 4 cuts of its faces together."]}}